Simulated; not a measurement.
{"formula": "MgZnGeO4", "space_group": "Imma", "property": "band gap", "method": {"name": "HSE06, without phonons or spin–orbit coupling, but for the values that name the coupling", "program": "dft", "known_error": "In our tests on crystals other than halides to which it gave 4 to 6 eV, HSE06 missed 14 measured band gaps by 0.4 eV on average, nearly always too narrow, and 28 edges of absorption by as much, either way."}, "caution": "The crystal's structure or ground state is in some doubt; see the notes after the results.", "structure": {"cell": {"a": 5.835, "b": 5.892, "c": 8.286}, "sites": [["Mg", "4a", 0, 0, 0], ["Zn", "4c", 0.25, 0.25, 0.25], ["Ge", "4e", 0, 0.25, 0.6244], ["O", "8h", 0, 0.0044, 0.7501], ["O", "8i", 0.2493, 0.25, 0.998]], "relaxed_in": "r²SCAN", "starting_structure": "a calculated one from the Alexandria database"}, "values": {"band_gap_eV": 4.03, "gap_type": "direct", "valence_top_at": "Γ", "conduction_bottom_at": "Γ", "least_direct_gap_eV": 4.03, "band_gap_with_spin_orbit_eV": 4.03}, "ground_state": {"method": "r²SCAN", "program": "dft", "energy_above_hull_meV_per_atom": 33, "band_gap_eV": 2.78, "magnetic_order": "none"}, "notes_on_the_results": {"notes": ["Spin–orbit coupling doesn't change the gap in r²SCAN on this structure, and so is taken not to change HSE06's.", "The remaining notes are on the crystal's structure and ground state.", "The crystal lies 33 meV per atom above another structure of this formula, one from OQMD in space group P4_122."]}, "run_times": {"this_property": ["HSE06 single point (14 atoms, 4×4×4 k-mesh): 11 s on 16 vCPUs (AMD EPYC).", "r²SCAN+SOC single point with band energies (14 atoms, 4×4×4 k-mesh, with a search for the band edges over many further k-points): 9 s on 16 vCPUs (AMD EPYC).", "Together these used 5.3 vCPU-minutes.", "Of these, the runs added for a study of the band edges with spin–orbit coupling (methods run: r²SCAN+SOC) used 2.4 vCPU-minutes.", "A calculation may also rest on runs that weren't added for it."]}}